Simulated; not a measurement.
{"material": "LaAl₀.₅In₀.₅O₃/SrTiO₃ on SrTiO₃(001)", "family": "junctions of perovskite oxides", "design": {"substrate": "SrTiO3", "face": "001", "first": "LaAl0.5In0.5O3", "second": "SrTiO3"}, "junction": "LaAl₀.₅In₀.₅O₃/SrTiO₃ on SrTiO₃(001)", "structure": "perovskite", "substrate": "SrTiO₃", "face": "(001)", "method": {"program": "dft", "version": "0.2.0 for most permittivities and relaxations of superlattices", "settings": "PAW at 520 eV. Each layer is relaxed in r²SCAN as a strained bulk crystal. Its band edges are those of a dielectric-dependent hybrid, which is PBE0 with its share of exact exchange set once to the inverse of the layer's electronic permittivity in r²SCAN. r²SCAN adds the shifts from a finer k-mesh and from spin–orbit coupling. The potentials at the atoms of an r²SCAN superlattice line up the two layers, whose middles are held while the interfaces relax, and the barriers are the mean of its two interfaces'."}, "check_against_measurements": {"summary": "The barrier for holes was compared with five measured junctions (Schafranek et al., 2011; Treske et al., 2015; Baniecki et al., 2017; Kim et al., 2019; Hoffmann et al., 2026), which are too few for a verdict. Two of the five are photoemission values that their authors think 0.3 and 0.4 eV too small, and two more junctions were left out since laboratories disagree. Its mean error was 0.58 eV in a value, more than the measured values' mean size of 0.34 eV, and 0.43 eV in a change between two junctions, which beats predicting no change (0.73 eV) only through one of the five. Two barriers calculated as 1.1 eV were measured as 0.16 and 0.30 eV, and one calculated as −0.54 eV as 0.15 eV. HSE06, which hadn't been chosen beforehand, did better on the same five, with 0.37 eV in a value and 0.16 eV in a change. The barrier for electrons did worse than predicting no change, with a mean error of 1.2 eV on six junctions, whose values were derived from valence offsets and gaps, or from tunnelling fits that their authors call underestimates (Kim et al., 2017 and 2019; Cho et al., 2021). Alloys and the gaps are unchecked.", "properties": {"barrier for holes": {"bar": "missed, with too few cases, an error in a change of 0.43 eV, against a bar of 0.35 and 0.73 for predicting no change, and an error in a value of 0.58 eV, against a bar of 0.17", "least_change_taken_as_resolved": "0.75 eV"}}, "failed": {"barrier for electrons": "an error in a change of 0.83 eV, against a bar of 0.13 and 0.27 for predicting no change"}}, "warnings": "An alloy is one small ordered cell, the interfaces are undoped, and the atoms don't vibrate. Whether a layer could be grown, or would relax its strain, separate or take another structure, is untested. Each bulk layer keeps a centre of inversion, so a ferroelectric is calculated unpolarised. The superlattice's free planes can polarise. In five junctions with a titanate, barring their moves in the plane changed the r²SCAN line-up by up to 0.05 eV. Relaxed in the DFT code's r²SCAN, eleven alloys' lattice constants lay from 0.1% below to 0.8% above the interpolated ones, so an alloy's strains can be out by that much. Two B cations in equal amounts are in rock-salt order, whose gap may be far from a random alloy's. The layers share an AO plane at one interface and a BO₂ plane at the other, and the barriers are the mean of the two. Those planes leave no charge even where the cations' valences differ, so any electron gas is left out.", "definitions": "The barrier for electrons is the second layer's conduction edge less the first's, and that for holes is the first's valence edge less the second's. Of the four methods, the last is the result, and the only one that the check against measurements speaks of. The substrate only sets the lattice in the plane. Strain is positive under tension, against a lattice that in an alloy is interpolated linearly between calculated ones.", "barriers_from_the_first_layer_into_the_second_eV": {"r²SCAN": {"electrons": -2.613, "holes": -0.007}, "HSE06": {"electrons": -2.454, "holes": -0.065}, "dielectric-dependent hybrid": {"electrons": -2.622, "holes": -0.352}, "that hybrid with spin–orbit coupling": {"electrons": -2.636, "holes": -0.349}}, "calculated_alignment": "straddling (type I)", "layers": [{"material": "LaAl₀.₅In₀.₅O₃", "is_an_ordered_model_of_an_alloy": true, "strains_along_the_cell_vectors_in_the_plane_percent": [-1.37, -1.37], "principal_strains_in_the_plane_percent": [-1.37, -1.37], "strain_along_the_growth_percent": 1.73, "mean_bonds_A": {"In–O": 2.138, "Al–O": 1.914}, "mean_B_O_B_angles_degrees": {"in the plane": 153.4, "across the plane": 154.6}, "electronic_permittivity_r2scan": 4.38, "share_of_exact_exchange": 0.228, "orbitals_of_the_edges_r2scan": {"valence": {"O 2p": 0.943, "In 4d": 0.014, "La 5p": 0.026, "La 5d": 0.009}, "conduction": {"O 2s": 0.235, "O 2p": 0.133, "In 5s": 0.235, "Al 3s": 0.06, "La 5s": 0.022, "La 6s": 0.174, "La 5d": 0.028, "La 4f": 0.111}}, "gap_eV": {"r²SCAN": 4.926, "HSE06": 5.904, "dielectric-dependent hybrid": 6.431, "that hybrid with spin–orbit coupling": 6.431}, "structure_before_relaxing_A": {"symbols": ["O", "O", "O", "O", "O", "O", "O", "O", "O", "O", "O", "O", "In", "Al", "Al", "In", "La", "La", "La", "La"], "cell": [[5.524, 0.0, 0.0], [0.0, 5.524, 0.0], [0.0, 0.0, 7.987064]], "positions": [[1.2429, 1.5191, -0.199677], [4.0049, 1.2429, 0.199677], [1.5191, 4.2811, -0.199677], [4.2811, 4.0049, 0.199677], [0.2762, 0.0, 1.996766], [2.4858, 2.762, 1.996766], [1.2429, 1.5191, 4.193209], [4.0049, 1.2429, 3.793855], [1.5191, 4.2811, 4.193209], [4.2811, 4.0049, 3.793855], [-0.2762, 0.0, 5.990298], [3.0382, 2.762, 5.990298], [0.0, 0.0, 0.0], [2.762, 2.762, 0.0], [0.0, 0.0, 3.993532], [2.762, 2.762, 3.993532], [2.762, 0.0, 1.996766], [0.0, 2.762, 1.996766], [2.762, 0.0, 5.990298], [0.0, 2.762, 5.990298]]}, "structure_after_relaxing_A": {"symbols": ["O", "O", "O", "O", "O", "O", "O", "O", "O", "O", "O", "O", "In", "Al", "Al", "In", "La", "La", "La", "La"], "cell": [[5.524, 0.0, 0.0], [0.0, 5.524, 0.0], [-0.094648, 0.0, 8.05768]], "positions": [[1.175088, 1.659391, 7.706714], [3.844735, 1.246842, 0.360052], [1.584616, 4.277158, 7.697628], [4.254263, 3.864609, 0.350965], [0.417791, 0.090531, 2.131065], [2.296885, 2.852531, 1.897775], [1.035411, 1.515158, 4.388892], [3.984413, 1.102609, 3.677874], [1.444939, 4.421391, 4.379805], [4.393941, 4.008842, 3.668788], [5.011561, -0.090531, 5.926615], [3.132467, 2.671469, 6.159905], [0.0, 0.0, 0.0], [2.762, 2.762, -0.0], [-0.047324, 0.0, 4.02884], [2.714676, 2.762, 4.02884], [2.788838, -0.168551, 2.00456], [-0.074162, 2.593449, 2.02428], [2.640513, 0.168551, 6.05312], [-0.020486, 2.930551, 6.0334]]}}, {"material": "SrTiO₃", "is_an_ordered_model_of_an_alloy": false, "strains_along_the_cell_vectors_in_the_plane_percent": [0.0, 0.0], "principal_strains_in_the_plane_percent": [0.0, 0.0], "strain_along_the_growth_percent": -0.07, "mean_bonds_A": {"Ti–O": 1.955}, "mean_B_O_B_angles_degrees": {"in the plane": 174.8, "across the plane": 172.7}, "electronic_permittivity_r2scan": 5.65, "share_of_exact_exchange": 0.177, "orbitals_of_the_edges_r2scan": {"valence": {"O 2p": 0.995, "Ti 3d": 0.005}, "conduction": {"Ti 3d": 1.0}}, "gap_eV": {"r²SCAN": 2.306, "HSE06": 3.384, "dielectric-dependent hybrid": 3.457, "that hybrid with spin–orbit coupling": 3.447}, "structure_before_relaxing_A": {"symbols": ["O", "O", "O", "O", "O", "O", "O", "O", "O", "O", "O", "O", "Ti", "Ti", "Ti", "Ti", "Sr", "Sr", "Sr", "Sr"], "cell": [[5.524, 0.0, 0.0], [0.0, 5.524, 0.0], [0.0, 0.0, 7.812]], "positions": [[1.2429, 1.5191, -0.195303], [4.0049, 1.2429, 0.195303], [1.5191, 4.2811, -0.195303], [4.2811, 4.0049, 0.195303], [0.276196, 0.0, 1.953], [2.485804, 2.762, 1.953], [1.2429, 1.5191, 4.101303], [4.0049, 1.2429, 3.710697], [1.5191, 4.2811, 4.101303], [4.2811, 4.0049, 3.710697], [-0.276196, 0.0, 5.859], [3.038196, 2.762, 5.859], [0.0, 0.0, 0.0], [2.762, 2.762, 0.0], [0.0, 0.0, 3.906], [2.762, 2.762, 3.906], [2.762, 0.0, 1.953], [0.0, 2.762, 1.953], [2.762, 0.0, 5.859], [0.0, 2.762, 5.859]]}, "structure_after_relaxing_A": {"symbols": ["O", "O", "O", "O", "O", "O", "O", "O", "O", "O", "O", "O", "Ti", "Ti", "Ti", "Ti", "Sr", "Sr", "Sr", "Sr"], "cell": [[5.524, 0.0, 0.0], [0.0, 5.524, 0.0], [0.0, 0.0, 7.806598]], "positions": [[1.380011, 1.382032, 7.718395], [4.142011, 1.379968, 0.088204], [1.381989, 4.144032, 7.718395], [4.143989, 4.141968, 0.088204], [0.123908, 0.000296, 1.95165], [2.638092, 2.762296, 1.95165], [1.380011, 1.382032, 3.991503], [4.142011, 1.379968, 3.815095], [1.381989, 4.144032, 3.991503], [4.143989, 4.141968, 3.815095], [5.400092, -0.000296, 5.854949], [2.885908, 2.761704, 5.854949], [0.0, -0.0, -0.0], [2.762, 2.762, -0.0], [0.0, -0.0, 3.903299], [2.762, 2.762, 3.903299], [2.764419, -0.000317, 1.95165], [-0.002419, 2.761683, 1.95165], [2.759581, 0.000317, 5.854949], [0.002419, 2.762317, 5.854949]]}}], "superlattice": {"thicknesses_A": {"LaAl₀.₅In₀.₅O₃": 22.2, "SrTiO₃": 25.4}, "atoms_held": [1, 3, 6, 8, 11, 14, 17, 20, 23, 26, 29, 31, 34, 36, 39, 42, 45, 48, 51, 53, 56, 59, 63, 66, 70, 73, 76, 79, 82, 85, 89, 92, 95, 98, 102, 105, 108, 111, 115, 118], "structure_before_relaxing_A": {"symbols": ["O", "O", "O", "O", "O", "O", "O", "O", "O", "O", "O", "O", "O", "O", "O", "O", "O", "O", "O", "O", "O", "O", "O", "O", "O", "O", "O", "O", "O", "O", "O", "O", "O", "In", "In", "In", "Al", "Al", "Al", "Al", "Al", "In", "In", "In", "La", "La", "La", "La", "La", "La", "La", "La", "La", "La", "La", "O", "O", "O", "O", "O", "O", "O", "O", "O", "O", "O", "O", "O", "O", "O", "O", "O", "O", "O", "O", "O", "O", "O", "O", "O", "O", "O", "O", "O", "O", "O", "O", "O", "O", "O", "O", "O", "O", "O", "Ti", "Ti", "Ti", "Ti", "Ti", "Ti", "Ti", "Ti", "Ti", "Ti", "Ti", "Ti", "Ti", "Sr", "Sr", "Sr", "Sr", "Sr", "Sr", "Sr", "Sr", "Sr", "Sr", "Sr", "Sr", "Sr"], "cell": [[5.524, 0.0, 0.0], [0.0, 5.524, 0.0], [-0.260282, 0.0, 47.530064]], "positions": [[1.009454, 1.659391, 47.179098], [1.175088, 1.659391, 7.706714], [1.08044, 1.659391, 15.764394], [3.750087, 1.246842, 8.417732], [3.655439, 1.246842, 16.475412], [1.418982, 4.277158, 47.170012], [1.584616, 4.277158, 7.697628], [1.489968, 4.277158, 15.755308], [4.159615, 3.864609, 8.408645], [4.064967, 3.864609, 16.466325], [0.417791, 0.090531, 2.131065], [0.323143, 0.090531, 10.188745], [0.228495, 0.090531, 18.246425], [2.296885, 2.852531, 1.897775], [2.202237, 2.852531, 9.955455], [2.107589, 2.852531, 18.013135], [1.035411, 1.515158, 4.388892], [0.940763, 1.515158, 12.446572], [0.846115, 1.515158, 20.504252], [3.984413, 1.102609, 3.677874], [3.889765, 1.102609, 11.735554], [3.795117, 1.102609, 19.793234], [1.444939, 4.421391, 4.379805], [1.350291, 4.421391, 12.437485], [1.255643, 4.421391, 20.495165], [4.393941, 4.008842, 3.668788], [4.299293, 4.008842, 11.726468], [4.204645, 4.008842, 19.784148], [5.011561, 5.433469, 5.926615], [4.916913, 5.433469, 13.984295], [3.132467, 2.671469, 6.159905], [3.037819, 2.671469, 14.217585], [2.943171, 2.671469, 22.275265], [0.0, 0.0, 0.0], [5.429352, 0.0, 8.05768], [5.334704, 0.0, 16.11536], [2.667352, 2.762, 8.05768], [2.572704, 2.762, 16.11536], [5.476676, 0.0, 4.02884], [5.382028, 0.0, 12.08652], [5.28738, 0.0, 20.1442], [2.714676, 2.762, 4.02884], [2.620028, 2.762, 12.08652], [2.52538, 2.762, 20.1442], [2.788838, 5.355449, 2.00456], [2.69419, 5.355449, 10.06224], [2.599542, 5.355449, 18.11992], [5.449838, 2.593449, 2.02428], [5.35519, 2.593449, 10.08196], [5.260542, 2.593449, 18.13964], [2.640513, 0.168551, 6.05312], [2.545865, 0.168551, 14.1108], [-0.020486, 2.930551, 6.0334], [5.408866, 2.930551, 14.09108], [5.314218, 2.930551, 22.14876], [1.119729, 1.382032, 24.022066], [1.119729, 1.382032, 31.828664], [1.119729, 1.382032, 39.635262], [3.881729, 1.379968, 24.198473], [3.881729, 1.379968, 32.005071], [3.881729, 1.379968, 39.811669], [4.142011, 1.379968, 0.088204], [1.121707, 4.144032, 24.022066], [1.121707, 4.144032, 31.828664], [1.121707, 4.144032, 39.635262], [3.883707, 4.141968, 24.198473], [3.883707, 4.141968, 32.005071], [3.883707, 4.141968, 39.811669], [4.143989, 4.141968, 0.088204], [-0.136374, 0.000296, 26.061919], [-0.136374, 0.000296, 33.868517], [-0.136374, 0.000296, 41.675115], [2.37781, 2.762296, 26.061919], [2.37781, 2.762296, 33.868517], [2.37781, 2.762296, 41.675115], [1.119729, 1.382032, 28.101772], [1.119729, 1.382032, 35.90837], [1.119729, 1.382032, 43.714968], [3.881729, 1.379968, 27.925364], [3.881729, 1.379968, 35.731962], [3.881729, 1.379968, 43.53856], [1.121707, 4.144032, 28.101772], [1.121707, 4.144032, 35.90837], [1.121707, 4.144032, 43.714968], [3.883707, 4.141968, 27.925364], [3.883707, 4.141968, 35.731962], [3.883707, 4.141968, 43.53856], [5.13981, 5.523704, 22.15862], [5.13981, 5.523704, 29.965218], [5.13981, 5.523704, 37.771816], [5.13981, 5.523704, 45.578414], [2.625626, 2.761704, 29.965218], [2.625626, 2.761704, 37.771816], [2.625626, 2.761704, 45.578414], [5.263718, 0.0, 24.110269], [5.263718, 0.0, 31.916867], [5.263718, 0.0, 39.723465], [2.501718, 2.762, 24.110269], [2.501718, 2.762, 31.916867], [2.501718, 2.762, 39.723465], [2.762, 2.762, -0.0], [5.263718, 0.0, 28.013568], [5.263718, 0.0, 35.820166], [5.263718, 0.0, 43.626764], [2.501718, 2.762, 28.013568], [2.501718, 2.762, 35.820166], [2.501718, 2.762, 43.626764], [2.504137, 5.523683, 26.061919], [2.504137, 5.523683, 33.868517], [2.504137, 5.523683, 41.675115], [5.261299, 2.761683, 26.061919], [5.261299, 2.761683, 33.868517], [5.261299, 2.761683, 41.675115], [2.499299, 0.000317, 22.15862], [2.499299, 0.000317, 29.965218], [2.499299, 0.000317, 37.771816], [2.499299, 0.000317, 45.578414], [5.266137, 2.762317, 29.965218], [5.266137, 2.762317, 37.771816], [5.266137, 2.762317, 45.578414]]}, "structure_after_relaxing_A": {"symbols": ["O", "O", "O", "O", "O", "O", "O", "O", "O", "O", "O", "O", "O", "O", "O", "O", "O", "O", "O", "O", "O", "O", "O", "O", "O", "O", "O", "O", "O", "O", "O", "O", "O", "In", "In", "In", "Al", "Al", "Al", "Al", "Al", "In", "In", "In", "La", "La", "La", "La", "La", "La", "La", "La", "La", "La", "La", "O", "O", "O", "O", "O", "O", "O", "O", "O", "O", "O", "O", "O", "O", "O", "O", "O", "O", "O", "O", "O", "O", "O", "O", "O", "O", "O", "O", "O", "O", "O", "O", "O", "O", "O", "O", "O", "O", "O", "Ti", "Ti", "Ti", "Ti", "Ti", "Ti", "Ti", "Ti", "Ti", "Ti", "Ti", "Ti", "Ti", "Sr", "Sr", "Sr", "Sr", "Sr", "Sr", "Sr", "Sr", "Sr", "Sr", "Sr", "Sr", "Sr"], "cell": [[5.524, 0.0, 0.0], [0.0, 5.524, 0.0], [-0.260282, 0.0, 47.530064]], "positions": [[0.880229, 1.7393, 47.365378], [1.175088, 1.659391, 7.706714], [1.072936, 1.661942, 15.761187], [3.750087, 1.246842, 8.417732], [3.644214, 1.237042, 16.479209], [1.500058, 4.398538, 47.369484], [1.584616, 4.277158, 7.697628], [1.49168, 4.280129, 15.756393], [4.159615, 3.864609, 8.408645], [4.065258, 3.858183, 16.47394], [0.398994, 0.089667, 2.179898], [0.323143, 0.090531, 10.188745], [0.205877, 0.080684, 18.236277], [2.324439, 2.844304, 1.982648], [2.202237, 2.852531, 9.955455], [2.111892, 2.84265, 17.999963], [1.041582, 1.511262, 4.418401], [0.940763, 1.515158, 12.446572], [0.804479, 1.526548, 20.455112], [3.988075, 1.108882, 3.722622], [3.889765, 1.102609, 11.735554], [3.792033, 1.084675, 19.828912], [1.444427, 4.420532, 4.405897], [1.350291, 4.421391, 12.437485], [1.207259, 4.371277, 20.43798], [4.390614, 4.01166, 3.710183], [4.299293, 4.008842, 11.726468], [4.190253, 4.000917, 19.859433], [5.011938, 5.433359, 5.945051], [4.916913, 5.433469, 13.984295], [3.136365, 2.672826, 6.187978], [3.037819, 2.671469, 14.217585], [2.860514, 2.739561, 22.235089], [-0.001178, -0.019782, 0.036028], [5.429352, 0.0, 8.05768], [5.328658, -0.000145, 16.112692], [2.667352, 2.762, 8.05768], [2.571735, 2.758795, 16.113354], [5.472812, -0.002069, 4.062567], [5.382028, 0.0, 12.08652], [5.304658, -0.008048, 20.132882], [2.722464, 2.763561, 4.087254], [2.620028, 2.762, 12.08652], [2.498926, 2.736362, 20.117465], [2.773642, 5.350806, 2.057492], [2.69419, 5.355449, 10.06224], [2.589771, 5.34928, 18.133786], [5.456057, 2.573982, 2.072678], [5.35519, 2.593449, 10.08196], [5.256959, 2.597288, 18.157087], [2.643833, 0.168077, 6.072071], [2.545865, 0.168551, 14.1108], [-0.020376, 2.931032, 6.051272], [5.408866, 2.930551, 14.09108], [5.303106, 2.920349, 22.094288], [1.01807, 1.475127, 23.897872], [1.119729, 1.382032, 31.828664], [1.137163, 1.367314, 39.60517], [3.813362, 1.305935, 24.290859], [3.881729, 1.379968, 32.005071], [3.89936, 1.406658, 39.80933], [3.818477, 1.201532, 0.362502], [1.172918, 4.188989, 23.914761], [1.121707, 4.144032, 31.828664], [1.100693, 4.127406, 39.602905], [3.954167, 4.071797, 24.296864], [3.883707, 4.141968, 32.005071], [3.857665, 4.166824, 39.807613], [4.319364, 3.824007, 0.369894], [-0.055205, 0.0128, 26.060443], [-0.136374, 0.000296, 33.868517], [-0.100943, -0.006471, 41.638407], [2.312555, 2.76006, 26.060828], [2.37781, 2.762296, 33.868517], [2.329553, 2.761365, 41.64785], [1.15447, 1.367411, 28.133661], [1.119729, 1.382032, 35.90837], [1.100741, 1.401129, 43.711092], [3.91215, 1.411264, 27.899924], [3.881729, 1.379968, 35.731962], [3.867761, 1.380478, 43.434668], [1.110798, 4.127717, 28.127511], [1.121707, 4.144032, 35.90837], [1.140834, 4.154354, 43.712045], [3.870604, 4.170838, 27.893671], [3.883707, 4.141968, 35.731962], [3.878767, 4.127319, 43.435523], [4.978146, 5.462542, 22.161448], [5.129321, 5.52725, 29.963726], [5.13981, 5.523704, 37.771816], [5.013683, 5.491412, 45.464493], [2.646778, 2.769109, 29.96401], [2.625626, 2.761704, 37.771816], [2.73208, 2.728598, 45.566855], [5.226783, 0.086142, 24.06109], [5.263718, 0.0, 31.916867], [5.266341, 0.0158, 39.714041], [2.526692, 2.840487, 24.126281], [2.501718, 2.762, 31.916867], [2.496374, 2.778174, 39.705696], [2.699987, 2.76101, -0.033416], [5.265104, -0.003083, 27.99427], [5.263718, 0.0, 35.820166], [5.249506, 0.079895, 43.595093], [2.490325, 2.75709, 28.024059], [2.501718, 2.762, 35.820166], [2.507988, 2.83858, 43.574653], [2.504706, 5.536575, 26.094526], [2.504137, 5.523683, 33.868517], [2.497693, 5.558653, 41.63084], [5.266121, 2.774648, 26.088921], [5.261299, 2.761683, 33.868517], [5.260721, 2.797309, 41.630805], [2.466447, 0.111964, 22.125169], [2.501828, -0.005187, 29.974388], [2.499299, 0.000317, 37.771816], [2.487497, 0.089559, 45.473662], [5.264329, 2.757813, 29.971881], [5.266137, 2.762317, 37.771816], [5.258299, 2.84816, 45.472195]]}}, "run_times": ["r²SCAN relaxation of a strained layer in the DFT code, 2 runs (20 atoms): 35 to 47 s each on 16 vCPUs (AMD EPYC, Intel Xeon).", "r²SCAN bands and permittivity of a strained layer in the DFT code (20 atoms): 56 s on 16 vCPUs (AMD EPYC).", "r²SCAN, HSE06, dielectric-dependent hybrid and spin–orbit levels of a strained layer in the DFT code, 2 runs (20 atoms): 81 to 103 s each on 16 vCPUs (AMD EPYC).", "r²SCAN relaxation of a strained layer in the DFT code, 2 runs (20 atoms): 23 to 38 s each on 16 vCPUs (AMD EPYC).", "r²SCAN bands and permittivity of a strained layer in the DFT code (20 atoms): 263 s on 16 vCPUs (AMD EPYC).", "r²SCAN relaxation of the superlattice (120 atoms): 315 s on 16 vCPUs (Intel Xeon)."]}